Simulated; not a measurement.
{"formula": "CaRhAl5", "space_group": "P4/mmm", "property": "plasma frequency and Fermi velocity", "method": {"name": "r²SCAN", "program": "The DFT code and BoltzTraP2 26.3.1", "known_error": "In our tests on 28 metals, its plasma frequencies missed the measured ones by 13% in the median and were mostly too high, most of all in the magnets Fe and FeSn, at 1.7 and 2.6 times the measured."}, "notes": ["BoltzTraP2 interpolated the bands from 165 irreducible k-points. The sums over the Fermi surface are at 300 K, without spin–orbit coupling. The plasma frequency is Drude's, unscreened. All electrons are taken to have one mean free path λ, which isn't calculated. Correlations that make electrons heavier are left out."], "values": {"plasma_frequency_eV": 4.82, "rms_fermi_velocity_1e5_m_per_s": 7.31, "resistivity_times_mean_free_path_1e-16_ohm_m2": 16.2, "lowest_plasma_frequency_eV": 4.19, "highest_plasma_frequency_eV": 5.1, "resistivity_times_mean_free_path_along_best_axis_1e-16_ohm_m2": 14.2, "resistivity_times_mean_free_path_along_worst_axis_1e-16_ohm_m2": 22.6}, "structure": {"cell": {"a": 4.291, "c": 6.878}, "sites": [["Ca", "1a", 0, 0, 0], ["Rh", "1b", 0, 0, 0.5], ["Al", "1c", 0.5, 0.5, 0], ["Al", "4i", 0, 0.5, 0.3049]], "relaxed_in": "r²SCAN", "starting_structure": "a calculated one from the Alexandria database"}, "ground_state": {"method": "r²SCAN", "program": "dft", "energy_above_hull_meV_per_atom": 89, "magnetic_order": "none"}, "notes_on_the_results": {"notes": ["The plasma frequency is 5.10 eV in the ab plane and 4.19 along c, with a root mean square of 4.82. On their own k-mesh, these sums have 0.30 states per eV and atom at the Fermi level.", "The resistivity times λ is 14.2 × 10⁻¹⁶ Ω m² in the ab plane and 22.6 along c, with a harmonic mean of 16.2."]}, "run_times": {"this_property": ["r²SCAN single point with band energies, 2 runs (7 atoms, 384 k-points): 10 s (bands at 72 k-points) and 10 s (bands at 165 k-points) on 4 vCPUs (AMD EPYC).", "r²SCAN single point with band energies (7 atoms, 384 k-points, bands at 320 k-points): 7 s on 16 vCPUs (AMD EPYC).", "BoltzTraP2, band interpolation and Boltzmann transport, 2 runs (7 atoms, 5 bands): 8 s (72 irreducible k-points) and 10 s (165 irreducible k-points) on 4 vCPUs (AMD EPYC).", "Together these used 4.4 vCPU-minutes."]}}